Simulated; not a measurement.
{"formula": "Zr2Ru12P7", "space_group": "P-6", "property": "Bader charges", "method": {"name": "r²SCAN, with Bader's analysis of the density", "program": "our DFT code", "known_error": "In our tests on over 100 crystals, our DFT code's and VASP's mean charges of an element differed by 0.01 e in the median, and by about 0.3 e at most, in perchlorates, where our DFT code's match a calculation with all the electrons."}, "notes": ["Sites are numbered by element in the order of the structure's list, and are given only where an element's atoms differ by 0.05 e or more.", "A Bader charge is not an oxidation state: in a salt it's usually smaller, and in an alloy it also counts how the atoms share the space.", "Our own script averages the atoms' charges, and gives any maximum of the density on a bond between two like atoms of a non-metal or metalloid to those atoms.", "Electrons between the atoms, as in an electride, count as an atom's unless the density has a maximum there."], "values": {"mean_charges_e": {"Zr": 1.79, "Ru": -0.1, "P": -0.34}, "charges_of_unlike_sites_e": {"Ru1": -0.21, "Ru2": -0.08, "Ru3": -0.25, "Ru4": 0.14, "P1": -0.14, "P2": -0.34, "P3": -0.4}, "mean_basin_volumes_Å3": {"Zr": 13.6, "Ru": 14.5, "P": 12.7}}, "structure": {"cell": {"a": 9.298, "c": 3.877}, "sites": [["Zr", "1a", 0, 0, 0], ["Zr", "1d", "1/3", "2/3", 0.5], ["Ru", "3j", 0.0987, 0.4045, 0], ["Ru", "3j", 0.3924, 0.2219, 0], ["Ru", "3k", 0.0575, 0.7801, 0.5], ["Ru", "3k", 0.5411, 0.1192, 0.5], ["P", "1e", "2/3", "1/3", 0], ["P", "3j", 0.0899, 0.64, 0], ["P", "3k", 0.2625, 0.0497, 0.5]], "relaxed_in": "r²SCAN", "starting_structure": "a calculated one from the Alexandria database"}, "ground_state": {"method": "r²SCAN", "program": "our DFT code", "energy_above_hull_meV_per_atom": 0, "magnetic_order": "none"}, "run_times": {"this_property": ["Our DFT code, r²SCAN single point with Bader charges (21 atoms, 351 k-points): 25 s on 16 vCPUs (AMD EPYC)."]}}